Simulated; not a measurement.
{"formula": "SrZrO3", "space_group": "Pnma", "property": "point defect", "of": {"defect": "interstitial Sr"}, "method": {"name": "HSE06 supercell at one k-point, with the atoms relaxed from where r²SCAN left them after a search in PBEsol, and corrected for its size, with r²SCAN's changes of energy in a larger supercell of 200 atoms", "program": "VASP 6.6.1, with our DFT code for the band gap and the permittivities, and pydefect 0.10.1 for the correction", "known_error": "This sort of defect wasn't checked systematically, but donors' levels deeper than 0.1 eV were 0.3 eV from measured ones on average, and anion vacancies' 0.5 eV; those tests had no larger supercell and no relaxation in the hybrid."}, "notes": ["Charges from +2 to 0 were calculated, in a supercell of 80 atoms whose images lie 11.6 Å apart. There, at one mean-value k-point, away from Γ, VASP relaxed 19 defect structures with PBEsol, and then, with r²SCAN, the best at each charge that the defect held. A relaxation stops, often at its first step in the second functional, once it is predicted to gain under 4 meV more in the first or 8 meV in the second, and that gain is counted. One that runs out of steps may have up to 50 meV left. The size correction (after Kumagai and Oba) uses a static permittivity of 33 to 38 by axis.", "Only its likeliest places were calculated, so a lower one may have been missed. Only the nearest neighbours are listed, so longer bonds may be left out.", "The remaining notes are on the crystal's structure and ground state.", "The gap in r²SCAN is typically 20 to 30% too narrow, by our tests."], "caution": "Some of these results are doubtful; see the notes after them.", "values": {"host_band_gap_eV": 5.31, "stable_charges": null, "transition_levels": [{"charges": "+2/+1", "above_valence_band_eV": null, "below_conduction_band_eV": null}, {"charges": "+1/0", "above_valence_band_eV": null, "below_conduction_band_eV": null}]}, "structure": {"cell": {"a": 5.839, "b": 8.209, "c": 5.794}, "sites": [["Sr", "4c", 0.0303, 0.25, 0.4933], ["Zr", "4a", 0, 0, 0], ["O", "4c", 0.4814, 0.25, 0.5744], ["O", "8d", 0.2147, 0.5393, 0.7145]], "relaxed_in": "r²SCAN", "starting_structure": "a measured one from the Crystallography Open Database"}, "ground_state": {"method": "r²SCAN", "program": "our DFT code", "energy_above_hull_meV_per_atom": 0, "magnetic_order": "none"}, "notes_on_the_results": {"notes": ["VASP then relaxed the perfect cell and four of the defect's structures in HSE06, on the same lattice. The perfect cell's atoms moved by up to 0.01 Å, which gained 0.02 eV, and the defect's structures were given the same moves beforehand. The valence-band top is the perfect cell's highest level, moved by r²SCAN's step from its k-point to the true top, and the gap of 5.3 eV is HSE06's by our DFT code.", "With r²SCAN, VASP also relaxed the states that are stable or nearly so in a larger supercell, of 200 atoms whose images lie 15.4 Å apart, and corrected them likewise. That changed their energies by −0.07 eV at +2 and −0.06 eV at +1. HSE06 wasn't run in that cell, and its energies at those charges are given the same changes.", "As the Fermi level rises through the gap, the defect's charge seems to go from +2 to +1, then 0. (+2/+1) isn't settled: at a charge of +1, the study in r²SCAN, with self-interaction taken out, traps its electron, and the hybrid binds it less than that study does, and by under 0.6 eV if at all, starting from a structure from that study. Whatever that state's energy, the charges +2 and 0 cross 5.15 eV above the valence-band top and 0.16 eV below the conduction-band bottom. (+1/0) isn't settled: at a charge of +1, the study in r²SCAN, with self-interaction taken out, traps its electron, and the hybrid binds it less than that study does, and by under 0.6 eV if at all, starting from a structure from that study. The charge of 0 may not be stable at all, since the state at a charge of +1 may lie lower. No negative state was found to be stable in the gap.", "Counting from the valence-band top, the study from r²SCAN's energies, in the same gap, has (+2/+1) at 4.87 eV; (+1/0) not settled. That study's energy at a charge of +1 isn't plain r²SCAN's, whose self-interaction tends to spread a carrier. The trapped electron's energy is taken from its orbital, as calculated in the same structure without that carrier. Not all of that study's levels are settled.", "At a charge of +2, it has 6 O at 2.30 to 2.62 Å and 1 Sr at 2.58 Å, and one Sr atom has moved 1.2 Å away from it. At a charge of 0, it has 6 O at 2.32 to 2.66 Å and 1 Sr at 2.61 Å, and one Sr atom has moved 1.3 Å away from it.", "The defect's own relaxation in HSE06 gained 0.02 eV at +2 and 0.04 eV at 0. With self-interaction taken out, the study in r²SCAN traps an electron 0.45 eV from the conduction-band bottom, at a charge of +1. Methods can differ by half an eV or more on such a carrier, even on one structure.", "No run was made at a negative charge, since the search stops where PBEsol shows no level of the defect's own for more electrons, so such a state isn't ruled out.", "These further numbers aren't settled. A state at a charge of +1 isn't counted, since a carrier is bound less than in r²SCAN with its self-interaction taken out. If it is counted, then by HSE06's own states, at +2, +1 and 0, (+2/+1) lies 0.24 eV below the conduction-band bottom, and (+1/0) lies 0.08 eV below the conduction-band bottom.", "HSE06 often makes so wide a gap too narrow, by a few tenths of an eV or, in the widest, by over 2 eV, so levels may lie further from one edge or both than is given, and one just inside the true gap may be missed."]}, "run_times": {"this_property": ["Our DFT code, r²SCAN single point (20 atoms, 36 k-points): 6 s on 4 vCPUs (Intel Xeon 6975P-C).", "Our DFT code, HSE06 single point with band energies (20 atoms, 24 k-points, bands at 7 k-points): 3.4 min on 16 vCPUs (Intel Xeon).", "Our DFT code, r²SCAN single point with band energies (20 atoms, 64 k-points, bands at 4 k-points): 8 s on 4 vCPUs (AMD EPYC 9R45).", "Our DFT code, r²SCAN DFPT Γ-point phonons, permittivity and Born charges with their ground state (20 atoms, 36 k-points, further k-points of its own for the field's response): 36 s on 16 vCPUs (Intel Xeon).", "pydefect, finite-size charge corrections, 24 runs: 2 to 6 s each on 4 vCPUs, summing to 62 s.", "Its runs, timed or not, include those on the perfect crystal, and the semilocal search for the defect's structures."]}}